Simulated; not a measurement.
{"formula": "CdSbS2Cl", "space_group": "Pnma", "property": "point defect", "of": {"defect": "Cl on S's site", "site": ["S", "4c", 0.2392, 0.25, 0.3324]}, "method": {"name": "DD-RSH-CAM supercell at one k-point, with the atoms held where r²SCAN left them after a search in PBEsol, and corrected for its size", "program": "VASP 6.6.1, with our DFT code for the band gap and the permittivities, and pydefect 0.10.1 for the correction"}, "notes": ["Only the nearest neighbours are listed, so longer bonds may be left out.", "The remaining notes are on the crystal's structure and ground state.", "The gap in r²SCAN is typically 20 to 30% too narrow, by our tests."], "structure": {"cell": {"a": 9.689, "b": 3.923, "c": 12.589}, "sites": [["Cd", "4c", -0.0029, 0.25, 0.2321], ["Sb", "4c", 0.316, 0.25, 0.9654], ["S", "4c", 0.0516, 0.25, 0.6104], ["S", "4c", 0.2392, 0.25, 0.3324], ["Cl", "4c", 0.431, 0.25, 0.6084]], "relaxed_in": "r²SCAN", "starting_structure": "a measured one from the Crystallography Open Database"}, "values": {"host_band_gap_eV": 2.65, "stable_charges": [1, -1], "transition_levels": [{"charges": "+1/-1", "above_valence_band_eV": 2.21, "below_conduction_band_eV": 0.44}]}, "ground_state": {"method": "r²SCAN", "program": "our DFT code", "energy_above_hull_meV_per_atom": 0, "magnetic_order": "none"}, "notes_on_the_results": {"notes": ["Charges from +1 to −1 were calculated, in a supercell of 60 atoms whose images lie 9.7 Å apart. There, at one mean-value k-point, away from Γ, VASP relaxed 13 defect structures with PBEsol, and then, with r²SCAN, the best at each charge that the defect held. A relaxation stops, often at its first step in the second functional, once it is predicted to gain under 4 meV more in the first or 8 meV in the second, and that gain is counted. One that runs out of steps may have up to 50 meV left. The size correction (after Kumagai and Oba) uses a static permittivity of 14 to 63 by axis. Of two sites it is on the one that is lowest at a charge of +1, by 0.23 eV in PBEsol. Its other charges were started only there, and on another site its levels may differ.", "VASP then ran DD-RSH-CAM on three of the defect's structures and on the perfect cell, with the atoms held. Those are the states that were stable in r²SCAN or might become so, and the hybrid hasn't tested any other charge. The valence-band top is the perfect cell's highest level, moved by r²SCAN's step from its k-point to the true top, and the gap of 2.7 eV is DD-RSH-CAM's by our DFT code. These values leave out spin–orbit coupling, which narrows the ground state's gap by 0.06 eV. DD-RSH-CAM's share of exact exchange falls from 100% at short range to 14% at long range, which is the inverse of the crystal's electronic permittivity, and is half way between at 0.4 Å.", "As the Fermi level rises through the gap, the defect's charge goes from +1 to −1. (+1/−1) lies 2.21 eV above the valence-band top and 0.44 eV below the conduction-band bottom. It takes more than one electron at once (negative U), and there the charge 0 lies 0.24 eV higher.", "Counting from the valence-band top, the study from r²SCAN's energies, in HSE06's gap of 2.4 eV, has (+1/−1) at 2.04 eV. That puts (+1/−1) 0.37 eV below HSE06's conduction-band bottom.", "At a charge of +1, it has 2 Cd at 2.65 to 2.73 Å and 2 Sb at 2.96 Å, where S had 2 Cd at 2.63 to 2.66 Å and 2 Sb at 2.63 Å. At a charge of −1, it has 2 Cd at 2.55 to 2.68 Å and 1 Sb at 2.90 Å, where S had 2 Cd at 2.63 to 2.66 Å and 2 Sb at 2.63 Å (of which 1 Sb is now 3.54 Å away), and lies 1.0 Å off the site."], "on_the_method": {"known_error": "This sort of defect wasn't checked systematically, but donors' levels deeper than 0.1 eV were 0.4 eV from measured ones on average, and anion vacancies' 0.2 eV."}}, "run_times": {"this_property": ["Our DFT code, r²SCAN DFPT permittivity and Born charges with their ground state (20 atoms, 40 k-points, further k-points of its own for the field's response): 80 s on 16 vCPUs (AMD EPYC).", "Our DFT code, RPA@r²SCAN dielectric matrix at one q-point with its ground state (20 atoms, 2 k-points, 1,996 empty bands, 150 eV screening cutoff): 91 s on 16 vCPUs (AMD EPYC).", "Our DFT code, DD-RSH-CAM single point (20 atoms, 24 k-points): 2.2 min on 32 vCPUs (Intel Xeon).", "Our DFT code, DD-RSH-CAM's screened stand-in single point with band energies (20 atoms, 24 k-points, bands at 3 k-points): 2.2 min on 32 vCPUs (AMD EPYC).", "Our DFT code, r²SCAN single point, 2 runs (20 atoms): 15 s (20 k-points) and 27 s (84 k-points) on 4 vCPUs (AMD EPYC).", "Our DFT code, HSE06 single point with band energies (20 atoms, 24 k-points, bands at 3 k-points): 2.1 min on 32 vCPUs (AMD EPYC).", "Our DFT code, r²SCAN single point with band energies (20 atoms, 48 k-points, bands at 4 k-points): 20 s on 4 vCPUs (AMD EPYC).", "Our DFT code, r²SCAN DFPT Γ-point phonons, permittivity and Born charges with their ground state (20 atoms, 40 k-points, further k-points of its own for the field's response): 2.2 min on 16 vCPUs (AMD EPYC).", "pydefect, finite-size charge corrections, 14 runs: 2 to 3 s each on 4 vCPUs (AMD EPYC), summing to 31 s.", "Its runs, timed or not, include those on the perfect crystal, and the semilocal search for the defect's structures."]}}